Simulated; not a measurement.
{"formula": "Ca5Pd2Si", "space_group": "I4/mcm", "property": "relaxed structure and formation energy", "method": {"name": "r²SCAN", "program": "dft", "known_error": "On alloys and other crystals with few anions or none in our tests, it missed measured formation enthalpies by 0.05 eV per atom and volumes by 1.5% on average. Its competing phases and elements may have used any of our builds. Put on one zero, their energies agreed within 0.13 meV per atom in nine of ten, but about one magnetic run in fifty ended in another state."}, "notes": ["A learned potential took the relaxation's first steps, and DFT finished it. No distortion of lower symmetry was looked for, except any that an order of spins or orbitals brings, so the crystal may be unstable against one.", "The hull is built from a list of measured and predicted phases of these elements, in the same method. Most of those were relaxed by a learned potential and then loosely by DFT, which in a few left the potential's cell as it was.", "In our tests the cohesive energies of 22 transition metals missed by 0.4 eV per atom on average, and a compound carries its elements' errors in proportion.", "The states at the Fermi level are averaged over about 0.1 eV.", "A label such as Ca1 counts that element's sites, in the structure's order.", "The formation energy is relative to fcc Ca, fcc Pd (ferromagnetic in r²SCAN, unlike the real metal; the moments lower that metal by about 10 meV per Pd atom) and diamond Si.", "Our list of phases has no other structure of this formula, so none was compared."], "caution": "Some of these results are doubtful; see the notes after them.", "values": {"formation_energy_eV_per_atom": -0.561, "energy_above_hull_meV_per_atom": 31, "cohesive_energy_eV_per_atom": 3.47, "band_gap_eV": 0.0, "states_at_fermi_level_per_eV_per_atom": 0.51, "unenhanced_sommerfeld_coefficient_mJ_per_K2_per_mol_of_atoms": 1.19, "density_g_per_cm3": 3.48, "volume_Å3_per_atom": 26.35, "magnetic_order": "ferromagnetic", "kind_of_order_is_decided_in_this_method": false, "net_moment_μB_per_formula_unit": 0.55, "dimensions_of_bonding": 3, "is_polar": false, "nearest_neighbours_Å": {"Pd–Pd": 2.69, "Ca–Pd": 3.0, "Ca–Si": 3.23}, "neighbours": {"Ca1": "4 Pd at 3.05 Å, 8 Ca at 3.50 Å and 2 Si at 3.55 Å", "Ca2": "3 Pd (1 at 3.00 and 2 at 3.07 Å), 2 Si at 3.23 Å and 4 Ca (1 at 3.49, 2 at 3.50 and 1 at 3.76 Å)", "Pd": "1 Pd at 2.69 Å and 8 Ca (2 at 3.00, 2 at 3.05 and 4 at 3.07 Å)", "Si": "10 Ca (8 at 3.23 and 2 at 3.55 Å)"}, "lowest_mixture_of_other_formulas": [{"formula": "Ca3Pd2", "space_group": "R-3", "share_of_atoms": 0.625, "formation_energy_eV_per_atom": -0.621, "structure_is_from": "the Materials Project"}, {"formula": "Ca2Si", "space_group": "Pnma", "share_of_atoms": 0.375, "formation_energy_eV_per_atom": -0.544, "structure_is_from": "the Materials Project"}], "energy_above_that_mixture_meV_per_atom": 31}, "structure": {"cell": {"a": 7.708, "c": 14.193}, "sites": [["Ca", "4c", 0, 0, 0], ["Ca", "16l", 0.1727, 0.6727, 0.1425], ["Pd", "8h", 0.3766, 0.8766, 0], ["Si", "4a", 0, 0, 0.25]], "relaxed_in": "r²SCAN", "before_relaxation": {"source": "a calculated one from the Alexandria database", "space_group": "I4/mcm", "cell": {"a": 7.726, "c": 14.285}, "sites": [["Ca", "4c", 0, 0, 0], ["Ca", "16l", 0.1722, 0.6722, 0.1425], ["Pd", "8h", 0.375, 0.875, 0], ["Si", "4a", 0, 0, 0.25]]}}, "notes_on_the_results": {"notes": ["The relaxed crystal is itself among the listed phases, one from Alexandria.", "The magnetic order is undecided, since a rougher run with opposed spins, which are slight within the atomic spheres, ended near or below parallel spins and wasn't followed up. DFT often gives a metal weak moments that the real one lacks, so this one's may not be real."]}, "run_times": {"relaxation_and_ground_state": ["The learned potential PET-MAD, first guess at the structure, which DFT may not use (16 atoms): 11 s on 4 vCPUs (AMD EPYC).", "r²SCAN single point, 5 runs (16 atoms): from 11 s (75 k-points, light settings) to 97 s (75 k-points, spin-polarised, light settings) on 4 vCPUs (AMD EPYC), summing to 2.8 min.", "r²SCAN single point, 6 runs: from 7 s (16 atoms, 245 k-points) to 76 s (32 atoms, 64 k-points, spin-polarised, light settings) on 16 vCPUs (AMD EPYC), summing to 3.0 min.", "r²SCAN relaxation (16 atoms, 5×5×5 k-mesh, spin-polarised, 4 steps): 21 s on 16 vCPUs (AMD EPYC).", "r²SCAN single point with band energies (16 atoms, 245 k-points, bands at 70 k-points, spin-polarised): 43 s on 16 vCPUs (AMD EPYC).", "Together these used 77 vCPU-minutes."]}}